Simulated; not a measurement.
{"formula": "Ca3Ge2P4", "space_group": "P2_1/c", "property": "point defect", "of": {"defect": "Si on P's site", "site": ["P", "4e", 0.4905, 0.1974, 0.7731]}, "method": {"name": "r²SCAN supercell at one k-point, searched from several starting structures in PBEsol, corrected for its size, and set against HSE06's band edges", "program": "VASP 6.6.1, with our DFT code for the band edges and the permittivity, and pydefect 0.10.1 for the correction", "known_error": "Twenty-four acceptors' levels were 0.26 eV from measured ones on average, and mostly too deep; formation energies were 0.5 eV off for Schottky and Frenkel pairs, nearly all in halides, and a like calculation of neutral oxygen vacancies was 0.8 eV off."}, "notes": ["Only the nearest neighbours are listed, so longer bonds may be left out."], "values": {"host_band_gap_eV": 1.38, "stable_charges": [0, -1], "transition_levels": [{"charges": "0/-1", "above_valence_band_eV": 0.47, "below_conduction_band_eV": 0.9}], "formation_energy_with_fermi_level_at_valence_band_top_eV": {"+1": 2.25, "0": 1.88, "-1": 2.35}, "formation_energy_with_fermi_level_in_mid_gap_eV": 1.66, "growth_for_these_energies": {"favours_the_defect": "most", "chemical_potentials_from_elements_at_0_K_eV": {"Si": -0.44, "P": -0.53}, "in_equilibrium_with": ["elemental Ge", "solid Ca₃Si₂P₄ from the Materials Project", "solid Ca₄SiP₄ from the Materials Project"]}, "unpaired_electrons": {"0": 1, "-1": 0}, "capture_of_a_carrier": {"charge_before": 0, "captures": "electron", "zero_phonon_line_eV": 0.9, "relaxation_energy_eV": 0.2, "mean_phonon_energy_meV": 30, "huang_rhys_factor": 6.7, "classical_barrier_to_nonradiative_capture_eV": 0.63, "emission_peak_if_radiative_eV": 0.71, "emission_width_at_300_K_eV": 0.25}}, "structure": {"cell": {"a": 7.127, "b": 17.474, "c": 7.056, "beta": 111.73}, "sites": [["Ca", "4e", 0.2157, 0.1831, 0.0117], ["Ca", "4e", 0.2571, 0.0607, 0.5115], ["Ca", "4e", 0.2622, 0.5596, 0.5043], ["Ge", "4e", 0.2092, 0.6259, 0.0303], ["Ge", "4e", 0.3187, 0.742, 0.9158], ["P", "4e", 0.0049, 0.5592, 0.7502], ["P", "4e", 0.0367, 0.6852, 0.224], ["P", "4e", 0.4905, 0.1974, 0.7731], ["P", "4e", 0.4998, 0.5661, 0.2448]], "relaxed_in": "r²SCAN", "starting_structure": "a measured one from the Crystallography Open Database"}, "ground_state": {"method": "r²SCAN", "program": "our DFT code", "energy_above_hull_meV_per_atom": 0, "magnetic_order": "none"}, "notes_on_the_results": {"notes": ["Charges from +1 to −1 were calculated, in a supercell of 108 atoms whose images lie 11.7 Å apart. There, at one mean-value k-point, away from Γ, VASP relaxed eleven defect structures with PBEsol, and then, with r²SCAN, the best at each charge that the defect held. A relaxation stops, often at its first step in the second functional, once it is predicted to gain under 4 meV more in the first or 8 meV in the second, and that gain is counted. One that runs out of steps may have up to 50 meV left. The size correction (after Kumagai and Oba) uses a static permittivity of 15.0 to 16.5 by axis. Of three sites it is on the one that is lowest at a charge of −1, by 0.08 and 0.75 eV in PBEsol. Its other charges were started only there, and on another site its levels may differ. Of the four sites that P has, only three were calculated.", "Aligned by the mean electrostatic potential, HSE06's valence-band top lies 0.22 eV below r²SCAN's, and its conduction-band bottom 0.15 eV above r²SCAN's, whose gap is 1.00 eV with the supercell's settings. Unless it is said below, a deep level stays put while those edges move, so its depth changes by that edge's shift.", "No positive state was found to be stable in the gap (though the crossing (+1/0) lies only 0.37 eV inside the valence band).", "At a charge of −1, it has 2 Ge at 2.38 Å, where P had 2 Ge at 2.36 Å. At a charge of 0, with one unpaired electron and 49% of the atoms' spin on one Si, it has 2 Ge at 2.40 Å, where P had 2 Ge at 2.36 Å.", "At a charge of +1 it or the atoms near it can rearrange, but the best such structure that was found misses being stable by 0.37 eV where it comes nearest: it has 2 Ge at 2.35 to 2.47 Å and 1 P at 2.57 Å, where P had 2 Ge at 2.36 Å, and lies 0.6 Å off the site, and one P atom has moved 0.7 Å towards the defect's site.", "At a charge of 0 the defect can capture an electron from the conduction-band bottom, which frees 0.90 eV. The atoms then move, by 1.4 amu^½ Å in mass-weighted distance, and give 0.20 eV to phonons, so the emission peaks at 0.71 eV. Of that relaxation, 0.06 eV is the correction for the cell's size, mostly for the ions' polarisation beyond it. The motion and its forces are only those within the cell. By the forces that set off that motion, the phonons' mean energy is 30 meV, and so the Huang–Rhys factor is 6.7. That makes the band 0.18 eV wide at half its height in the cold, and 0.25 eV at 300 K. The two states' parabolas cross 0.63 eV up, which is the classical barrier to capture without light. Any error in HSE06's gap passes into these energies. Stiff modes rule the phonons' mean energy, so the Huang–Rhys factor is a lower bound. In our tests in GaN, this method's emission peaks were 0.15 to 0.9 eV too low.", "The remaining notes are on the crystal's structure and ground state.", "At its size, the gap in r²SCAN is typically 20 to 40% too narrow, by our tests, and can be under half the real one."]}, "run_times": {"this_property": ["Our DFT code, r²SCAN single point (36 atoms, 12 k-points): 24 s on 4 vCPUs (AMD EPYC).", "Our DFT code, HSE06 single point (36 atoms, 12 k-points): 3.9 min on 32 vCPUs (AMD EPYC).", "Our DFT code, r²SCAN single point with band energies (36 atoms, 24 k-points, bands at 4 k-points): 21 s on 16 vCPUs (AMD EPYC).", "Our DFT code, r²SCAN DFPT Γ-point phonons, permittivity and Born charges with their ground state (36 atoms, 30 k-points, further k-points of its own for the field's response): 10 min on 16 vCPUs (AMD EPYC).", "pydefect, finite-size charge corrections, 41 runs: 2 to 7 s each on 4 vCPUs, summing to 3.1 min.", "Its runs, timed or not, include those on the perfect crystal, and any on an element, but not those behind its hull of competing phases."]}}